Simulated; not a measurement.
{"formula": "Na3In2CrO6", "space_group": "C2/m", "property": "magnetic ordering temperature, exchange couplings and magnons", "method": {"name": "r²SCAN+U (U = 1 eV on Cr) fit to collinear orders' energies, with a classical Monte Carlo", "program": "The DFT code and UppASD 6.0.2", "known_error": "On oxides and fluorides with a U it was mostly too low, and came within a quarter of the measured ordering temperature for 7 of 9 in our first test but only 1 of 11 in a second, where it gave 0.1 to 2 times the measured one, and it was far too high for a ferromagnetic iodide."}, "notes": ["These values belong to the calculated collinear order, which may well not be the real one, and another order would have others.", "The couplings are from the energies of collinear orders, with the relaxed crystal held. 10 runs were made, in cells of up to 24 atoms. The k-meshes have 40 to 48 points.", "They are fitted to E = −Σ J e·e over pairs of unit vectors, so a positive J favours parallel spins. There are 5 couplings, out to 7.2 Å, which take in those of longer bonds. They have as many terms as there are energies, so nothing tests the fit.", "The model leaves out anisotropy, which can hold a collinear order against a small gain.", "The Curie–Weiss temperature is much rougher than an ordering temperature, and can have the wrong sign where couplings compete.", "A coupling's neighbours are the number of such pairs that an atom of its first site has, on average.", "With the same couplings, quantum spins S would have mean-field and Curie–Weiss temperatures (S + 1)/S times as large as these classical ones.", "With a U the couplings and magnons may still be too strong. Classical spins order too low, which can hide that in the temperature.", "The remaining notes are on the crystal's structure and ground state.", "In our tests on oxides, the gap in r²SCAN with a U missed measured ones by 0.5 eV on average, and was about as often too wide as too narrow.", "r²SCAN+U can choose the wrong magnetic order, or give one to a crystal that really has none."], "caution": "Some of these results are doubtful; see the notes after them.", "structure": {"cell": {"a": 5.478, "b": 9.486, "c": 5.693, "beta": 108.73}, "sites": [["Na", "2a", 0, 0, 0], ["Na", "4g", 0, 0.3363, 0], ["In", "4h", 0, 0.1668, 0.5], ["Cr", "2d", 0, 0.5, 0.5], ["O", "4i", 0.2554, 0, 0.7062], ["O", "8j", 0.2262, 0.3432, 0.7089]], "relaxed_in": "r²SCAN+U (U = 1 eV on Cr)", "starting_structure": "a calculated one from the Alexandria database"}, "values": {"neel_temperature_K": null, "mean_field_temperature_K": null, "curie_weiss_temperature_K": -20, "model_keeps_the_order": false, "magnon_bandwidth_meV": null, "mean_spins_with_what_they_induce_μB": {"Cr": 3.0}, "chief_couplings": [{"pair": "Cr–Cr", "distance_Å": 5.48, "neighbours": 2, "spins": "opposed", "J_meV": -0.89}, {"pair": "Cr–Cr", "distance_Å": 5.48, "neighbours": 4, "spins": "half opposed", "J_meV": -0.82}, {"pair": "Cr–Cr", "distance_Å": 5.69, "neighbours": 2, "spins": "parallel", "J_meV": 0.02}, {"pair": "Cr–Cr", "distance_Å": 6.51, "neighbours": 2, "spins": "opposed", "J_meV": -0.02}, {"pair": "Cr–Cr", "distance_Å": 7.24, "neighbours": 4, "spins": "half opposed", "J_meV": 0.01}]}, "ground_state": {"method": "r²SCAN+U", "program": "dft", "energy_above_hull_meV_per_atom": 27, "magnetic_order": "antiferromagnetic"}, "notes_on_the_results": {"notes": ["All of one atom's couplings add up to: Cr +1.87 meV. In such a sum each counts as positive where it favours this order. In the model, parallel spins lie 3.5 meV per spin above this order, with the structure held.", "Cooled in UppASD, the model ends in a spiral or canted state, 0.38 meV per spin below this order. That gain is 29.1% of the cooled state's energy. In that state the Cr–Cr pairs at 5.48 Å that are parallel in this order have a mean cosine of −0.50, and the Cr–Cr pairs at 5.48 Å that are opposed in this order have a mean cosine of −0.50.", "In a classical Monte Carlo (UppASD) the cooled state orders at 4.1 K, against 10 K in mean field. Since that state isn't the collinear order that was calculated, neither of its temperatures is given as a value."]}, "run_times": {"this_property": ["r²SCAN+U single point, 10 runs (24 atoms, spin-polarised): from 9 s (40 k-points) to 30 s (48 k-points) on 16 vCPUs (Intel Xeon), summing to 2.2 min.", "UppASD, classical Heisenberg Monte Carlo temperature scan with the model's ground state (2 spins and 14 couplings per cell, supercells of some thousands of spins): 34 s on 16 vCPUs (AMD EPYC).", "Together these used 45 vCPU-minutes."]}}